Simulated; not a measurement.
{"formula": "SrCuMg30O32", "space_group": "P4/mmm", "property": "Bader charges", "method": {"name": "r²SCAN+U (U = 3 eV on Cu), with Bader's analysis of the density", "program": "our DFT code", "known_error": "In our tests on over 100 crystals, our DFT code's and VASP's mean charges of an element differed by 0.01 e in the median, and by about 0.3 e at most, in perchlorates, where our DFT code's match a calculation with all the electrons."}, "notes": ["Sites are numbered by element in the order of the structure's list, and are given only where an element's atoms differ by 0.05 e or more.", "A Bader charge is not an oxidation state: in a salt it's usually smaller, and in an alloy it also counts how the atoms share the space.", "Our own script averages the atoms' charges, and gives any maximum of the density on a bond between two like atoms of a non-metal or metalloid to those atoms.", "The remaining notes are on the crystal's structure and ground state.", "In our tests on ten oxides and oxychlorides of divalent Cu, the gap in r²SCAN with a U missed measured ones by 0.4 eV on average, and was from 1.0 too narrow to 0.4 too wide.", "r²SCAN+U can choose the wrong magnetic order, or give one to a crystal that really has none."], "caution": "The crystal's structure or ground state is in some doubt; see the notes after the results.", "values": {"mean_charges_e": {"Sr": 1.46, "Cu": 1.16, "Mg": 1.74, "O": -1.72}, "charges_of_unlike_sites_e": {"O1": -1.69, "O2": -1.69, "O3": -1.74, "O4": -1.69, "O5": -1.74, "O6": -1.63, "O7": -1.74, "O8": -1.74}, "mean_basin_volumes_Å3": {"Sr": 13.1, "Cu": 8.8, "Mg": 4.5, "O": 14.2}}, "structure": {"cell": {"a": 8.474, "c": 8.542}, "sites": [["Sr", "1a", 0, 0, 0], ["Cu", "1c", 0.5, 0.5, 0], ["Mg", "1b", 0, 0, 0.5], ["Mg", "1d", 0.5, 0.5, 0.5], ["Mg", "2e", 0, 0.5, 0.5], ["Mg", "2f", 0, 0.5, 0], ["Mg", "4j", 0.2557, 0.2557, 0], ["Mg", "4k", 0.2505, 0.2505, 0.5], ["Mg", "8s", 0.2553, 0, 0.2554], ["Mg", "8t", 0.2526, 0.5, 0.2518], ["O", "2g", 0, 0, 0.2701], ["O", "2h", 0.5, 0.5, 0.2636], ["O", "4i", 0, 0.5, 0.2525], ["O", "4l", 0.2711, 0, 0], ["O", "4m", 0.2534, 0, 0.5], ["O", "4n", 0.2567, 0.5, 0], ["O", "4o", 0.2487, 0.5, 0.5], ["O", "8r", 0.25, 0.25, 0.2493]], "relaxed_in": "r²SCAN+U (U = 3 eV on Cu)", "starting_structure": "a calculated one from the Materials Project"}, "ground_state": {"method": "r²SCAN+U", "program": "our DFT code", "energy_above_hull_meV_per_atom": 52, "magnetic_order": "ferromagnetic", "kind_of_order_is_decided_in_this_method": false}, "notes_on_the_results": {"notes": ["The remaining notes are on the crystal's structure and ground state.", "The magnetic order is undecided, since the lowest states are too close to rank with confidence. The spins lie 8.5 Å or more apart and hardly couple, so they would be paramagnetic at all but the lowest temperatures."]}, "run_times": {"this_property": ["Our DFT code, r²SCAN+U single point with Bader charges (64 atoms, 128 k-points, spin-polarised): 57 s on 16 vCPUs (AMD EPYC)."]}}